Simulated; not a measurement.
{"formula": "BaRuCl6", "space_group": "C2/c", "property": "Bader charges", "method": {"name": "r²SCAN+rVV10, with Bader's analysis of the density", "program": "our DFT code", "known_error": "In our tests on over 100 crystals, our DFT code's and VASP's mean charges of an element differed by 0.01 e in the median, and by about 0.3 e at most, in perchlorates, where our DFT code's match a calculation with all the electrons."}, "notes": ["Sites are numbered by element in the order of the structure's list, and are given only where an element's atoms differ by 0.05 e or more.", "A Bader charge is not an oxidation state: in a salt it's usually smaller, and in an alloy it also counts how the atoms share the space.", "Our own script averages the atoms' charges, and gives any maximum of the density on a bond between two like atoms of a non-metal or metalloid to those atoms.", "The remaining notes are on the crystal's structure and ground state.", "Without a U, the gap in r²SCAN+rVV10 of a compound with moments on an open d shell can be several times too narrow.", "r²SCAN+rVV10 can choose the wrong magnetic order, or give one to a crystal that really has none."], "caution": "The crystal's structure or ground state is in some doubt; see the notes after the results.", "structure": {"cell": {"a": 9.469, "b": 8.425, "c": 10.656, "beta": 93.96}, "sites": [["Ba", "4e", 0, 0.5174, 0.25], ["Ru", "4c", 0.25, 0.25, 0], ["Cl", "8f", 0.0246, 0.1795, 0.9282], ["Cl", "8f", 0.186, 0.4802, 0.5075], ["Cl", "8f", 0.1932, 0.2096, 0.2102]], "relaxed_in": "r²SCAN+rVV10", "starting_structure": "a calculated one from the Alexandria database"}, "values": {"mean_charges_e": {"Ba": 1.63, "Ru": 1.41, "Cl": -0.51}, "charges_of_unlike_sites_e": {"Cl1": -0.44, "Cl2": -0.54, "Cl3": -0.54}, "mean_basin_volumes_Å3": {"Ba": 25.2, "Ru": 12.5, "Cl": 29.0}}, "ground_state": {"method": "r²SCAN+rVV10", "program": "our DFT code", "energy_above_hull_meV_per_atom": 0, "magnetic_order": "antiferromagnetic"}, "notes_on_the_results": {"notes": ["The remaining notes are on the crystal's structure and ground state.", "The ground state leaves out spin–orbit coupling, which is strong on Ru, and can change or remove the moments, and with them the order and any gap."]}, "run_times": {"this_property": ["Our DFT code, r²SCAN+rVV10 single point with Bader charges (32 atoms, 48 k-points, spin-polarised): 58 s on 16 vCPUs (AMD EPYC)."]}}